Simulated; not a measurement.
{"formula": "Ag4O2N2S", "space_group": "Pna2_1", "property": "refractive index and optical absorption", "method": {"name": "r²SCAN by independent particles, moved to HSE06's gap, without excitons, local fields, phonons or spin–orbit coupling", "program": "dft", "known_error": "In our tests on 54 crystals with direct gaps over 1.2 eV, it missed the refractive index measured below the gap by 3% on average, while Abbe numbers were about a quarter too high, and absorption near the edge was often only half the measured."}, "notes": ["Local fields, which are strong in a molecule or a molecular ion, would lower the index most along its bonds, and can halve the birefringence.", "The onsets share the error of HSE06's gap. In our tests on 80 compounds of Cu or Ag, HSE06 missed the measured gap by 0.35 eV on average, and was usually too narrow.", "The remaining notes are on the crystal's structure and ground state.", "r²SCAN puts Cu's and Ag's filled d levels too high, so such a compound's gap is typically 0.6 to 1.1 eV too narrow, and can close."], "caution": "Some of these results are doubtful; see the notes after them.", "structure": {"cell": {"a": 10.325, "b": 5.86, "c": 8.95}, "sites": [["Ag", "4a", 0.0539, 0.2044, 0], ["Ag", "4a", 0.1028, 0.5928, 0.2146], ["Ag", "4a", 0.1382, 0.9277, 0.7358], ["Ag", "4a", 0.1912, 0.5251, 0.5566], ["O", "4a", 0.0828, 0.2554, 0.4511], ["O", "4a", 0.2361, 0.4965, 0.8987], ["N", "4a", 0.0391, 0.9116, 0.2974], ["N", "4a", 0.1822, 0.2481, 0.1917], ["S", "4a", 0.1443, 0.0965, 0.3393]], "relaxed_in": "r²SCAN", "starting_structure": "a measured one from the Crystallography Open Database"}, "values": {"refractive_index_at_long_wavelengths": 2.31, "electronic_permittivity": 5.33, "refractive_index_at_589_nm": 2.47, "refractive_index_at_589_nm_by_polarisation": {"along a": 2.58, "along b": 2.4, "along c": 2.43}, "birefringence_at_long_wavelengths": 0.114, "birefringence_at_589_nm": 0.18, "abbe_number": null, "onset_of_direct_absorption_at_1_per_μm_eV": 2.61, "onset_above_band_gap_eV": 0.73, "onset_of_direct_absorption_at_10_per_μm_eV": 2.98, "direct_absorption_at_589_nm_per_μm": 0.2, "efficiency_of_an_ideal_solar_cell_0.5_μm_thick_by_direct_absorption_percent": 11.0}, "ground_state": {"method": "r²SCAN", "program": "dft", "energy_above_hull_meV_per_atom": 397, "magnetic_order": "none"}, "notes_on_the_results": {"notes": ["Every transition is moved up by 0.87 eV, which makes the least direct gap 1.88 eV, as in HSE06. That is also its band gap.", "The transition across r²SCAN's least direct gap, at Γ, is weak: its Kane energy 2|p|²/m is 0.05 eV, as a mean over polarisations (0.00 along a, 0.00 along b and 0.14 along c). The first transition at that point whose mean Kane energy is 1 eV or more lies 1.29 eV higher.", "Direct absorption that is under 1 per μm, but can still matter in a thick piece, begins at the least direct gap of 1.88 eV.", "Some polarisation reaches 1 per μm at 2.49 eV, and at 2.68 eV all of them do, a spread of 0.19 eV. By axis, it is first reached at 2.53 eV along a, 2.68 eV along b and 2.49 eV along c.", "Up to 9 eV, the mean ε₂, smoothed by 0.1 eV, has peaks of 4.3 at 4.3 eV and 5.0 at 6.5 eV.", "Light of 589 nm lies above the direct gap, so the index there is the real part of a complex one, which we haven't tested and which can change fast with the wavelength. The mean index rises by 0.1674 from 656 to 486 nm, for an Abbe number of 8.8, which doesn't count, since the crystal absorbs at or near those wavelengths.", "Sunlight (AM1.5G) offers 17.3 mA/cm² above the band gap of 1.88 eV, of which a film 500 nm thick on a mirror, with no reflection at its front, absorbs 7.6. With only the radiative loss of a perfect absorber with that gap, a film's efficiency would be 11.0%."]}, "run_times": {"this_property": ["HSE06 single point with band energies (36 atoms, 45 k-points, bands at 5 k-points): 70 s on 32 vCPUs (AMD EPYC).", "r²SCAN single point with independent-particle optics (36 atoms, 36 k-points, 18-point k-mesh for the optics, 321 bands, k·p interpolation between the k-points): 8.4 min on 4 vCPUs (Intel Xeon).", "r²SCAN single point with independent-particle optics (36 atoms, 36 k-points, 1 k-point for the optics, 47 empty bands): 3.2 min on 4 vCPUs (Intel Xeon).", "Together these used 84 vCPU-minutes."]}}